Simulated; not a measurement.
{"formula": "InV3O9", "space_group": "C2/c", "property": "relaxed structure and formation energy", "method": {"name": "r²SCAN", "program": "dft", "known_error": "On oxides and halides in our tests, it missed measured formation enthalpies by 0.07 eV per atom and volumes by 1% on average. Its competing phases and elements may have used any of our builds. Put on one zero, their energies agreed within 0.13 meV per atom in nine of ten, but about one magnetic run in fifty ended in another state."}, "notes": ["A learned potential took the relaxation's first steps, and DFT finished it. No distortion of lower symmetry was looked for, except any that an order of spins or orbitals brings, so the crystal may be unstable against one.", "The hull is built from a list of measured and predicted phases of these elements, in the same method. Most of those were relaxed by a learned potential and then loosely by DFT, which in a few left the potential's cell as it was.", "In our tests the cohesive energies of 22 transition metals missed by 0.4 eV per atom on average, and a compound carries its elements' errors in proportion.", "A label such as V1 counts that element's sites, in the structure's order.", "The formation energy is relative to tetragonal In, bcc V and O₂ molecules.", "Our list of phases has no other structure of this formula, so none was compared.", "In our tests on thirteen oxides of pentavalent V, the gap in r²SCAN was from 13% narrower than the measured one to 30% wider, and more often wider."], "values": {"formation_energy_eV_per_atom": -2.385, "energy_above_hull_meV_per_atom": 2, "cohesive_energy_eV_per_atom": 5.61, "band_gap_eV": 3.06, "gap_is_direct": false, "least_direct_gap_eV": 3.09, "density_g_per_cm3": 3.14, "volume_Å3_per_atom": 16.73, "magnetic_order": "none", "dimensions_of_bonding": 3, "is_polar": false, "nearest_neighbours_Å": {"V–O": 1.65, "In–O": 2.13}, "neighbours": {"In": "6 O (2 at 2.13 and 4 at 2.15 Å) [InO₆ octahedron]", "V1 and V2": "4 O at 1.65 to 1.77 Å [VO₄ tetrahedron]", "O1": "2 V at 1.76 Å (180° apart)", "O2": "2 V at 1.76 and 1.77 Å (151° apart)", "O3, O4 and O5": "1 V at 1.65 to 1.66 Å and 1 In at 2.13 to 2.15 Å (V–O–In 135 to 153°)"}, "shortest_distances_of_other_pairs_Å": {"V–V": 3.42, "In–V": 3.52}, "lowest_mixture_of_other_formulas": [{"formula": "V2O5", "space_group": "P4/n", "share_of_atoms": 0.538, "formation_energy_eV_per_atom": -2.478, "structure_is_from": "our own calculations"}, {"formula": "InVO4", "space_group": "Cmcm", "share_of_atoms": 0.462, "formation_energy_eV_per_atom": -2.281, "structure_is_from": "the Materials Project"}], "energy_above_that_mixture_meV_per_atom": 2}, "structure": {"cell": {"a": 14.443, "b": 7.193, "c": 10.341, "beta": 125.92}, "sites": [["In", "4c", 0.25, 0.25, 0], ["V", "4e", 0, 0.4651, 0.25], ["V", "8f", 0.1159, 0.1016, 0.1773], ["O", "4a", 0, 0, 0], ["O", "8f", 0.0692, 0.3217, 0.193], ["O", "8f", 0.0967, 0.4039, 0.9025], ["O", "8f", 0.1534, 0.0296, 0.8324], ["O", "8f", 0.2252, 0.1266, 0.1666]], "relaxed_in": "r²SCAN", "before_relaxation": {"source": "a calculated one from the Alexandria database", "space_group": "C2/c", "cell": {"a": 14.806, "b": 7.326, "c": 10.587, "beta": 126.17}, "sites": [["In", "4c", 0.25, 0.25, 0], ["V", "4e", 0, 0.4629, 0.25], ["V", "8f", 0.1159, 0.1014, 0.1763], ["O", "4a", 0, 0, 0], ["O", "8f", 0.0669, 0.3196, 0.191], ["O", "8f", 0.0985, 0.4056, 0.9011], ["O", "8f", 0.1556, 0.0311, 0.8318], ["O", "8f", 0.223, 0.1295, 0.1624]]}}, "notes_on_the_results": {"notes": ["Through its 6 O, In shares corners with 6 V. Through its 4 O, each V shares corners with 2 In and 2 V (V–O–V 151 to 180°).", "The V₂O₅ in the mixture lies 12 meV per atom below a measured form, which is in space group Pmmn (COD 2020756).", "No moments survive from a start with parallel spins.", "The band gap is indirect, from Γ to a point near k = (1, 0.2, 0). The least direct gap lies at the zone-boundary point k = (1, 0, 0). Here k is in the reciprocal axes of the conventional cell."]}, "run_times": {"relaxation_and_ground_state": ["The learned potential PET-OMat, first guess at the structure, which DFT may not use (26 atoms): 9 s on 4 vCPUs (AMD EPYC).", "r²SCAN single point, 2 runs (26 atoms): 33 s (96 k-points) and 34 s (24 k-points, spin-polarised) on 4 vCPUs (Intel Xeon 6975P-C).", "r²SCAN relaxation (26 atoms, 24 k-points, 6 steps): 20 s on 4 vCPUs (Intel Xeon 6975P-C).", "r²SCAN single point with band energies, 3 runs (26 atoms, 24 k-points): from 16 s (bands at 28 k-points) to 32 s (bands at 66 k-points) on 4 vCPUs (Intel Xeon), summing to 72 s.", "Together these used 11 vCPU-minutes."]}}